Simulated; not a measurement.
{"molecule": "Zr(NH2)(NMe2)2", "what": "How amidobis(dimethylamido)zirconium ionises, takes up an electron and breaks into ions, in the gas", "formula": "C4H14N3Zr", "ligands": {"NH2": "amido", "NMe2": "dimethylamido"}, "about": "Each species is calculated as one molecule in vacuum, in its lowest form found. Molecules are chosen to fill series, and some have never been made.", "series": ["The ions of M(NH2)(NMe2)2, in the gas", "The ions of Zr(NMe2)2X, in the gas", "The ions of Zr(NH2)X2, in the gas", "The ions of Zr(NH2)ₙ(NMe2)2, in the gas", "The ions of Zr(NH2)₃₋ₙ(NMe2)ₙ, in the gas", "The ions of Zr(NH2)(NMe2)ₙ, in the gas", "Ions by the loss of NH2 from M(NH2)(NMe2)2, in the gas", "Ions by the loss of X from Zr(NMe2)2X, in the gas", "Ions by the loss of NH2 from Zr(NH2)X2, in the gas", "Ions by the loss of NH2 from Zr(NH2)₃₋ₙ(NMe2)ₙ, in the gas", "Ions by the loss of NH2 from Zr(NH2)(NMe2)ₙ, in the gas", "Ions by the loss of NMe2 from M(NH2)(NMe2)2, in the gas", "Ions by the loss of NMe2 from Zr(NMe2)2X, in the gas", "Ions by the loss of X from Zr(NH2)X2, in the gas", "Ions by the loss of NMe2 from Zr(NH2)ₙ(NMe2)2, in the gas", "Ions by the loss of NMe2 from Zr(NH2)₃₋ₙ(NMe2)ₙ, in the gas"], "method": {"program": "PySCF 2.15.1, with density fitting. Our own code converges most of its orbitals, by direct minimisation, moves the atoms, and does some of its sums in a faster order.", "structures": "Relaxed in ωB97X-D3(BJ) and def2-TZVP (def2-SVP on C and H past 12 atoms), with core potentials beyond Kr, and with diffuse s and p functions for an anion. Differences of its forces gave the harmonic vibrations. Hirshfeld's charges and spins rest on spherical, spin-restricted Hartree–Fock atoms in their ground configurations, with fractional fillings.", "search": "A neutral's shapes, conformers and spins were searched with the learned potential OrbMol-v2, and then with DFT. Each ion was relaxed in its likely spins, first in def2-SVP, from the neutral's structure, from forms that the potential proposed and, with up to 8 atoms, from stretched and bent ones. NMe2⁺ also started with a hydrogen moved on to the radical's N, O or S. An ion is given in the lowest form that any start reached, even if its bonds changed. Other isomers weren't searched for, and may lie lower.", "energies": "Differences of single points on those structures, with all electrons and scalar relativity (X2C), in x2c-TZVPPall with diffuse s, p and d functions (on H, x2c-TZVPall with a diffuse s). Each electronic state is the lowest found in ωB97X-D3(BJ), and the other methods start from it. Open shells are unrestricted, and so is a singlet where that was found to lower it. The main method is ωB97M-V, whose VV10 term is added after convergence, and B2GP-PLYP is a double hybrid. Each species has the spin that is lowest in ωB97M-V, unless all three other functionals put another lower. PBE0, and r²SCAN more so, tend to spread a hole or an extra electron too widely, which makes such ions too stable. An anion counts only if it holds its electron, in ωB97M-V and at its own structure, since the energy of one that doesn't depends on the basis.", "shared_terms": "Every method's value includes the same spin–orbit shift, from two-component X2C with Boettger's screening, in a split-valence basis, with 30% exact and 70% non-collinear Slater exchange, whose spin part is scaled where a transition metal's spin would otherwise change. In tests that scaling itself lowered a state by up to 0.14 eV (2% of an ionisation energy), and which states had it isn't recorded. The shift can also miss much of a degenerate level's lowering, which matters most in small radicals of heavy metals. Adiabatic values and thresholds are for 0 K, with the same unscaled zero-point energies. Vertical ones have none. An affinity is positive where the anion lies below the neutral.", "neutrals_whose_search_was_refined_in_PBE0-D3(BJ)_in_dft": ["Zr(NH2)(NMe2)2", "Zr(NMe2)2", "NH2", "NMe2"]}, "checks_against_measurements": ["On 24 measured vertical ionisation energies of transition metals' compounds (d⁰ and d¹⁰ halides and oxides, metallocenes and two carbonyls), ωB97M-V is off by a mean of 0.22 eV (2.3%), which passes the limit of 5% that was set beforehand, as do its trends. It had no case like this one, so this counts as unchecked.", "On 23 measured adiabatic ionisation energies of transition metals' compounds (small oxides, carbonyls, Cp compounds and three monofluorides), ωB97M-V is off by a mean of 0.22 eV (2.9%), which passes the limit of 5% that was set beforehand, as do its trends. It had no case like this one, so this counts as unchecked.", "On 36 measured adiabatic electron affinities of transition metals' compounds (mostly oxides and carbonyls, with only two halides), ωB97M-V is off by a mean of 0.20 eV (9.8%), which passes the limit of 12% that was set beforehand, as do its trends. It had no case like this one, so this counts as unchecked.", "On 14 measured vertical detachment energies (two thirds of them of metal halides' closed-shell anions), ωB97M-V is off by a mean of 0.13 eV (2.7%), but that is too few to judge. It gave no value for 1 more. Its mean signed error is -2.0%, and its largest is 0.22 eV. Its differences between related molecules are 17% off, and 5 of the 5 that are clearly not zero have the right sign. The other methods' mean errors are PBE0-D3(BJ) 11.1% on 14, r²SCAN-D4 15.0% on 14, B2GP-PLYP-D3(BJ) 5.4% on 14, CCSD(T) 1.2% on 14.", "On 16 measured thresholds of dissociative ionisation (of halomethanes, three hydrides and three carbonyls), ωB97M-V is off by a mean of 0.25 eV (2.1%), which passes the limit of 3% that was set beforehand, as do its trends. It had no case like this one, so this counts as unchecked.", "Vertical affinities and the other thresholds have no check of their own."], "check_of_the_search": "120 of these molecules, of up to 25 atoms, were drawn at random and calculated again from other starts, with twice the search. Of 63 main-group ones, 59 kept their ionisation energies and adiabatic affinity within 0.05 eV (about 0.5% of an ionisation energy), and in 1 a value changed by over 0.2 eV or only one search found the ion. Of 57 with a transition metal, 54 kept their ionisation energies and adiabatic affinity within 0.05 eV (about 0.5% of an ionisation energy), and in none a value changed by over 0.2 eV or only one search found the ion.", "check_in_a_second_code": "Psi4 1.11 repeated ωB97M-V's single points for 56 small molecules drawn at random, from its own first guess and with no search for the electronic state. Of 99 adiabatic ionisation energies and affinities, 88 agree within 0.02 eV (about 0.2% of an ionisation energy, or 1% of an affinity), and 9 differ by over 0.1 eV. In 8 of those Psi4's total energies are the higher, as they would be if it stopped in a higher state. The median difference is 0.3 meV. ", "doubts": ["Some of these results are doubtful; see the notes after them."], "ionisation": {"vertical_ionisation_energy": {"eV": {"ωB97M-V": 5.4, "PBE0-D3(BJ)": 5.38, "r²SCAN-D4": 5.39, "B2GP-PLYP-D3(BJ)": 5.32}, "agreement": "They agree on its sign, and span 0.08 eV (1% of ωB97M-V's).", "of_which_eV": {"spin–orbit": 0.0}}, "adiabatic_ionisation_energy": {"eV": {"ωB97M-V": 5.34, "PBE0-D3(BJ)": 5.33, "r²SCAN-D4": 5.37, "B2GP-PLYP-D3(BJ)": 5.29}, "agreement": "They agree on its sign, and span 0.08 eV (1% of ωB97M-V's).", "of_which_eV": {"zero-point": 0.07, "spin–orbit": 0.0}}, "the_ion's_relaxation_from_the_neutral's_structure_in_ωB97M-V_eV": -0.13, "the_orbital_that_is_emptied_in_ωB97M-V": {"percent_on": {"Zr 4d": 65, "Zr 5s": 31}, "rms_radius_Å": 1.8, "without_that_electron_it_is_a": "singlet"}}, "attachment": {"adiabatic_electron_affinity": {"eV": {"ωB97M-V": 0.08, "PBE0-D3(BJ)": 0.01, "r²SCAN-D4": 0.0, "B2GP-PLYP-D3(BJ)": 0.17}, "agreement": "They leave its sign open, as one is within 0.05 eV of zero, and span 0.17 eV (212% of ωB97M-V's).", "of_which_eV": {"zero-point": 0.1, "spin–orbit": 0.0}}, "anion's_vertical_detachment_energy": {"eV": {"ωB97M-V": 0.2, "PBE0-D3(BJ)": 0.16, "r²SCAN-D4": 0.14, "B2GP-PLYP-D3(BJ)": 0.31}, "agreement": "They agree on its sign, and span 0.17 eV (85% of ωB97M-V's).", "of_which_eV": {"spin–orbit": 0.0}}, "the_extra_electron's_orbital_in_the_relaxed_anion_in_ωB97M-V": {"percent_on": {"Zr 4d": 50, "Zr 5s": 38, "beyond the free atoms' filled and partly filled shells": 7}, "rms_radius_Å": 2.5, "without_that_electron_it_is_a": "doublet"}, "notes": ["At the neutral's structure, Zr(NH2)(NMe2)2⁻ isn't bound in these calculations, so no vertical affinity is given."]}, "breaking": {"a_threshold_is": "The least energy that an electron has to bring, for two parts at rest in their lowest forms. An ion can appear later than that, since no barrier or rate of breaking is calculated, and attachment happens only at the molecule's resonances, which aren't calculated either. A negative threshold means that the step gives out energy. To break a bond into neutrals or an ion pair, an electron usually has to excite the molecule first, which can take several eV more than the energy given. Only the breaks that are listed were calculated, and another, such as one within a ligand or the loss of H2 or HX, may need less.", "breaks": [{"parts": [{"species": "Zr(NMe2)2", "name": "bis(dimethylamido)zirconium", "spins": {"Zr(NMe2)2": "singlet", "Zr(NMe2)2⁺": "doublet", "Zr(NMe2)2⁻": "doublet"}, "in_ωB97M-V_eV": {"adiabatic ionisation energy": 5.49, "adiabatic electron affinity": 0.36}}, {"species": "NH2", "name": "amino radical", "spins": {"NH2": "doublet", "NH2⁺": "triplet", "NH2⁻": "singlet"}, "in_ωB97M-V_eV": {"adiabatic ionisation energy": 11.11, "adiabatic electron affinity": 0.67}}], "thresholds": [{"bond dissociation energy at 0 K": "Zr(NH2)(NMe2)2 → Zr(NMe2)2 + NH2", "eV": {"ωB97M-V": 4.43, "PBE0-D3(BJ)": 4.38, "r²SCAN-D4": 4.31, "B2GP-PLYP-D3(BJ)": 4.5}, "agreement": "They agree on its sign, and span 0.19 eV (4% of ωB97M-V's).", "of_which_eV": {"zero-point": -0.14, "spin–orbit": -0.01}}, {"dissociative ionisation": "e⁻ + Zr(NH2)(NMe2)2 → Zr(NMe2)2⁺ + NH2 + 2 e⁻", "eV": {"ωB97M-V": 9.92, "PBE0-D3(BJ)": 9.79, "r²SCAN-D4": 9.74, "B2GP-PLYP-D3(BJ)": 9.83}, "agreement": "They agree on its sign, and span 0.18 eV (2% of ωB97M-V's).", "of_which_eV": {"zero-point": -0.12, "spin–orbit": 0.0}, "dissociation_energy_of_Zr(NH2)(NMe2)2⁺_into_these_in_ωB97M-V_eV": 4.58}, {"dissociative ionisation": "e⁻ + Zr(NH2)(NMe2)2 → Zr(NMe2)2 + NH2⁺ + 2 e⁻", "eV": {"ωB97M-V": 15.54, "PBE0-D3(BJ)": 15.47, "r²SCAN-D4": 15.39, "B2GP-PLYP-D3(BJ)": 15.58}, "agreement": "They agree on its sign, and span 0.19 eV (1% of ωB97M-V's).", "of_which_eV": {"zero-point": -0.21, "spin–orbit": -0.01}, "dissociation_energy_of_Zr(NH2)(NMe2)2⁺_into_these_in_ωB97M-V_eV": 10.2}, {"dissociative attachment": "e⁻ + Zr(NH2)(NMe2)2 → Zr(NMe2)2⁻ + NH2", "eV": {"ωB97M-V": 4.08, "PBE0-D3(BJ)": 4.06, "r²SCAN-D4": 4.0, "B2GP-PLYP-D3(BJ)": 4.18}, "agreement": "They agree on its sign, and span 0.18 eV (4% of ωB97M-V's).", "of_which_eV": {"zero-point": -0.19, "spin–orbit": 0.0}, "dissociation_energy_of_Zr(NH2)(NMe2)2⁻_into_these_in_ωB97M-V_eV": 4.16}, {"dissociative attachment": "e⁻ + Zr(NH2)(NMe2)2 → Zr(NMe2)2 + NH2⁻", "eV": {"ωB97M-V": 3.76, "PBE0-D3(BJ)": 3.84, "r²SCAN-D4": 3.78, "B2GP-PLYP-D3(BJ)": 3.86}, "agreement": "They agree on its sign, and span 0.10 eV (3% of ωB97M-V's).", "of_which_eV": {"zero-point": -0.16, "spin–orbit": -0.01}, "dissociation_energy_of_Zr(NH2)(NMe2)2⁻_into_these_in_ωB97M-V_eV": 3.84}, {"ion pair": "e⁻ + Zr(NH2)(NMe2)2 → Zr(NMe2)2⁺ + NH2⁻ + e⁻", "eV": {"ωB97M-V": 9.25, "PBE0-D3(BJ)": 9.25, "r²SCAN-D4": 9.2, "B2GP-PLYP-D3(BJ)": 9.19}, "agreement": "They agree on its sign, and span 0.06 eV (1% of ωB97M-V's).", "of_which_eV": {"zero-point": -0.13, "spin–orbit": 0.0}}]}, {"parts": [{"species": "Zr(NH2)(NMe2)", "name": "amido(dimethylamido)zirconium", "spins": {"Zr(NH2)(NMe2)": "singlet", "Zr(NH2)(NMe2)⁺": "doublet", "Zr(NH2)(NMe2)⁻": "doublet"}, "in_ωB97M-V_eV": {"adiabatic ionisation energy": 5.67, "adiabatic electron affinity": 0.45}}, {"species": "NMe2", "name": "dimethylaminyl radical", "spins": {"NMe2": "doublet", "NMe2⁺": "singlet", "NMe2⁻": "singlet"}, "in_ωB97M-V_eV": {"adiabatic ionisation energy, to NMe2⁺ (rearranged)": 5.76, "adiabatic electron affinity": 0.47}, "notes": ["NMe2⁺ has 1 stretched or broken C–H bond (1.97 Å) and 1 new N–H contact at a bonding distance (1.02 Å).", "In the search's def2-SVP, the lowest form with the neutral's bonds is a triplet 3.2 eV higher, which may not be a minimum."]}], "thresholds": [{"bond dissociation energy at 0 K": "Zr(NH2)(NMe2)2 → Zr(NH2)(NMe2) + NMe2", "eV": {"ωB97M-V": 3.93, "PBE0-D3(BJ)": 3.91, "r²SCAN-D4": 3.83, "B2GP-PLYP-D3(BJ)": 4.12}, "agreement": "They agree on its sign, and span 0.29 eV (7% of ωB97M-V's).", "of_which_eV": {"zero-point": -0.11, "spin–orbit": 0.0}}, {"dissociative ionisation": "e⁻ + Zr(NH2)(NMe2)2 → Zr(NH2)(NMe2)⁺ + NMe2 + 2 e⁻", "eV": {"ωB97M-V": 9.6, "PBE0-D3(BJ)": 9.52, "r²SCAN-D4": 9.43, "B2GP-PLYP-D3(BJ)": 9.68}, "agreement": "They agree on its sign, and span 0.25 eV (3% of ωB97M-V's).", "of_which_eV": {"zero-point": -0.1, "spin–orbit": 0.0}, "dissociation_energy_of_Zr(NH2)(NMe2)2⁺_into_these_in_ωB97M-V_eV": 4.26}, {"dissociative ionisation": "e⁻ + Zr(NH2)(NMe2)2 → Zr(NH2)(NMe2) + NMe2⁺ (rearranged) + 2 e⁻", "eV": {"ωB97M-V": 9.69, "PBE0-D3(BJ)": 9.8, "r²SCAN-D4": 9.83, "B2GP-PLYP-D3(BJ)": 9.85}, "agreement": "They agree on its sign, and span 0.16 eV (2% of ωB97M-V's).", "of_which_eV": {"zero-point": 0.04, "spin–orbit": 0.0}, "dissociation_energy_of_Zr(NH2)(NMe2)2⁺_into_these_in_ωB97M-V_eV": 4.35}, {"dissociative attachment": "e⁻ + Zr(NH2)(NMe2)2 → Zr(NH2)(NMe2)⁻ + NMe2", "eV": {"ωB97M-V": 3.48, "PBE0-D3(BJ)": 3.49, "r²SCAN-D4": 3.45, "B2GP-PLYP-D3(BJ)": 3.67}, "agreement": "They agree on its sign, and span 0.22 eV (6% of ωB97M-V's).", "of_which_eV": {"zero-point": -0.17, "spin–orbit": 0.0}, "dissociation_energy_of_Zr(NH2)(NMe2)2⁻_into_these_in_ωB97M-V_eV": 3.56}, {"dissociative attachment": "e⁻ + Zr(NH2)(NMe2)2 → Zr(NH2)(NMe2) + NMe2⁻", "eV": {"ωB97M-V": 3.47, "PBE0-D3(BJ)": 3.51, "r²SCAN-D4": 3.43, "B2GP-PLYP-D3(BJ)": 3.65}, "agreement": "They agree on its sign, and span 0.22 eV (6% of ωB97M-V's).", "of_which_eV": {"zero-point": -0.18, "spin–orbit": 0.0}, "dissociation_energy_of_Zr(NH2)(NMe2)2⁻_into_these_in_ωB97M-V_eV": 3.55}, {"ion pair": "e⁻ + Zr(NH2)(NMe2)2 → Zr(NH2)(NMe2)⁺ + NMe2⁻ + e⁻", "eV": {"ωB97M-V": 9.13, "PBE0-D3(BJ)": 9.12, "r²SCAN-D4": 9.03, "B2GP-PLYP-D3(BJ)": 9.22}, "agreement": "They agree on its sign, and span 0.19 eV (2% of ωB97M-V's).", "of_which_eV": {"zero-point": -0.17, "spin–orbit": 0.0}}]}], "notes": ["In ωB97M-V the lowest dissociative ionisation here is e⁻ + Zr(NH2)(NMe2)2 → Zr(NH2)(NMe2)⁺ + NMe2 + 2 e⁻, at 9.60 eV. It's the lowest in the other methods too.", "In ωB97M-V the lowest dissociative attachment here is e⁻ + Zr(NH2)(NMe2)2 → Zr(NH2)(NMe2) + NMe2⁻, at 3.47 eV. Another is lower in PBE0-D3(BJ)."]}, "structures": [{"species": "Zr(NH2)(NMe2)2", "spin": "doublet", "⟨S²⟩_in_ωB97M-V": 0.75, "in_ωB97X-D3(BJ)": {"parts": [{"part": "Zr", "count": 1, "Hirshfeld_charge_e": 0.51, "Hirshfeld_spin": 0.95}, {"part": "NH2", "count": 1, "distances_Å": {"Zr–N": 2.058}, "Hirshfeld_charge_e": -0.21, "Hirshfeld_spin": 0.01}, {"part": "NMe2", "count": 2, "distances_Å": {"Zr–N": 2.033}, "Hirshfeld_charge_e": -0.15, "Hirshfeld_spin": 0.02}], "angles_degrees": {"N–Zr–N": [119, 122]}, "zero_point_energy_eV": 5.109, "atoms_Å": "Zr 0.000 0.000 0.000; N 0.011 0.520 1.991; H 0.420 1.356 2.390; H -0.391 -0.011 2.753; C 1.466 2.465 -0.816; N 0.876 1.250 -1.344; C 1.014 1.127 -2.778; H 1.337 2.515 0.281; H 2.553 2.522 -1.018; H 0.995 3.374 -1.240; H 0.552 0.191 -3.133; H 2.077 1.111 -3.090; H 0.522 1.963 -3.313; C -1.028 -2.347 -1.858; N -0.885 -1.746 -0.551; C -1.477 -2.539 0.509; H -0.565 -1.711 -2.631; H -2.092 -2.483 -2.136; H -0.539 -3.340 -1.912; H -2.565 -2.687 0.361; H -1.349 -2.038 1.486; H -1.008 -3.538 0.592"}}, {"species": "Zr(NH2)(NMe2)2⁺", "spin": "singlet", "spins_relaxed": ["singlet", "triplet"], "starts_relaxed": {"by the learned potential": 33, "by DFT": 4}, "in_ωB97X-D3(BJ)": {"parts": [{"part": "Zr", "count": 1, "Hirshfeld_charge_e": 0.99}, {"part": "NH2", "count": 1, "distances_Å": {"Zr–N": 2.008}, "Hirshfeld_charge_e": -0.1}, {"part": "NMe2", "count": 2, "distances_Å": {"Zr–N": 1.974}, "Hirshfeld_charge_e": 0.05}], "angles_degrees": {"N–Zr–N": [118, 122]}, "zero_point_energy_eV": 5.178, "atoms_Å": "Zr 0.000 0.000 0.000; N 0.237 -0.767 1.841; H 1.119 -1.000 2.285; H -0.503 -1.010 2.492; C 2.879 -0.141 -0.524; N 1.590 0.126 -1.164; C 1.696 0.445 -2.583; H 3.548 0.732 -0.600; H 2.743 -0.363 0.550; H 3.380 -1.010 -0.981; H 0.702 0.647 -3.011; H 2.143 -0.394 -3.142; H 2.323 1.339 -2.738; C -2.294 0.425 -2.079; N -1.830 0.111 -0.732; C -2.913 -0.164 0.213; H -2.860 -0.419 -2.506; H -1.442 0.633 -2.744; H -2.947 1.314 -2.072; H -3.588 0.703 0.308; H -2.508 -0.382 1.218; H -3.506 -1.039 -0.102"}}, {"species": "Zr(NH2)(NMe2)2⁻", "spin": "singlet", "spins_relaxed": ["singlet", "triplet"], "electronic_energies_of_other_low_spins_over_this_one_eV": {"triplet": {"ωB97M-V": 0.52, "PBE0-D3(BJ)": 0.4, "r²SCAN-D4": 0.37, "B2GP-PLYP-D3(BJ)": 0.7}}, "starts_relaxed": {"by the learned potential": 58, "by DFT": 4}, "in_ωB97X-D3(BJ)": {"parts": [{"part": "Zr", "count": 1, "Hirshfeld_charge_e": 0.1}, {"part": "NH2", "count": 1, "distances_Å": {"Zr–N": 2.083}, "Hirshfeld_charge_e": -0.34}, {"part": "NMe2", "count": 2, "distances_Å": {"Zr–N": 2.08}, "Hirshfeld_charge_e": -0.38}], "angles_degrees": {"N–Zr–N": [118, 120, 121]}, "zero_point_energy_eV": 5.013, "atoms_Å": "Zr 0.000 0.000 0.000; N 0.061 0.198 2.072; H 0.224 -0.591 2.690; H -0.062 1.044 2.614; C 1.803 -0.248 -2.486; N 1.702 0.300 -1.157; C 2.893 1.006 -0.763; H 2.674 -0.931 -2.595; H 0.907 -0.844 -2.733; H 1.907 0.542 -3.266; H 2.781 1.411 0.256; H 3.117 1.865 -1.436; H 3.792 0.348 -0.765; C -3.004 -0.811 -0.325; N -1.807 -0.337 -0.973; C -2.018 -0.067 -2.373; H -3.835 -0.071 -0.386; H -2.813 -1.005 0.744; H -3.378 -1.760 -0.770; H -2.288 -0.983 -2.948; H -1.108 0.357 -2.832; H -2.831 0.673 -2.539"}}], "notes_on_the_results": {"doubts": ["The methods disagree on the spin of Zr(NMe2)2: the triplet is lower in r²SCAN-D4, by up to 0.03 eV. The relaxed Zr(NMe2)2 is taken as the singlet in every method.", "In ωB97M-V, Zr(NMe2)2 is a mixture of spins (⟨S²⟩ is 0.52, against 0.00 for a pure singlet), and no energy is corrected for that.", "In the reference determinant of B2GP-PLYP-D3(BJ), Zr(NMe2)2⁻ is a mixture of spins (⟨S²⟩ is 0.98, against 0.75 for a pure doublet), which makes B2GP-PLYP-D3(BJ) less sure.", "The methods disagree on the spin of Zr(NH2)(NMe2): the triplet is lower in PBE0-D3(BJ) and r²SCAN-D4, by up to 0.04 eV. The relaxed Zr(NH2)(NMe2) is taken as the singlet in every method.", "In ωB97M-V, Zr(NH2)(NMe2) is a mixture of spins (⟨S²⟩ is 0.56, against 0.00 for a pure singlet), and no energy is corrected for that.", "In the reference determinant of B2GP-PLYP-D3(BJ), Zr(NH2)(NMe2)⁻ is a mixture of spins (⟨S²⟩ is 0.98, against 0.75 for a pure doublet), which makes B2GP-PLYP-D3(BJ) less sure."]}, "run_times": ["ωB97X-D3(BJ) relaxations of a neutral species, with its vibrations, and its single points in four functionals and with spin–orbit coupling, and its ions at that structure, its Hartree–Fock orbitals and its dipole in small fields, in PySCF, 3 runs (13 to 22 atoms): 971 to 3,223 s each on 8 vCPUs (AMD EPYC).", "search over the ions' shapes, conformers and spins, with the learned potential OrbMol-v2, 5 runs (3 to 22 atoms): 16 to 194 s each on 4 vCPUs (AMD EPYC).", "ωB97X-D3(BJ) relaxations of a cation, with its vibrations, and its single points in four functionals and with spin–orbit coupling, in PySCF, 3 runs (13 to 22 atoms): 519 to 1,348 s each on 8 vCPUs (AMD EPYC).", "ωB97X-D3(BJ) relaxations of an anion, with its vibrations, and its single points in four functionals and with spin–orbit coupling, in PySCF, 3 runs (13 to 22 atoms): 1,024 to 2,796 s each on 8 vCPUs (AMD EPYC).", "ωB97X-D3(BJ) relaxations of a neutral species, with its vibrations, and its single points in four functionals and with spin–orbit coupling, and its ions at that structure, its Hartree–Fock orbitals and its dipole in small fields, in PySCF, 2 runs (3 to 9 atoms): 36 to 333 s each on 4 vCPUs (AMD EPYC).", "ωB97X-D3(BJ) relaxations of a cation, with its vibrations, and its single points in four functionals and with spin–orbit coupling, in PySCF, 2 runs (3 to 9 atoms): 22 to 185 s each on 4 vCPUs (AMD EPYC, Intel Xeon).", "ωB97X-D3(BJ) relaxations of an anion, with its vibrations, and its single points in four functionals and with spin–orbit coupling, in PySCF, 2 runs (3 to 9 atoms): 26 to 236 s each on 4 vCPUs (AMD EPYC).", "search over shapes, conformers and spins, with the learned potential OrbMol-v2 (13 atoms): 55 s on 4 vCPUs (AMD EPYC)."]}